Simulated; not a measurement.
{"formula": "NiNTe", "space_group": "P2_1/c", "property": "plasma frequency and Fermi velocity", "method": {"name": "r²SCAN+rVV10", "program": "The DFT code and BoltzTraP2 26.3.1", "known_error": "In our tests on 28 metals, its plasma frequencies missed the measured ones by 13% in the median and were mostly too high, most of all in the magnets Fe and FeSn, at 1.7 and 2.6 times the measured."}, "notes": ["BoltzTraP2 interpolated the bands from 12680 irreducible k-points. The sums over the Fermi surface are at 300 K, without spin–orbit coupling. The plasma frequency is Drude's, unscreened. All electrons are taken to have one mean free path λ, which isn't calculated. Correlations that make electrons heavier are left out."], "caution": "Some of these results are doubtful; see the notes after them.", "values": {"plasma_frequency_eV": 2.56, "rms_fermi_velocity_1e5_m_per_s": 3.48, "resistivity_times_mean_free_path_1e-16_ohm_m2": 27.7, "lowest_plasma_frequency_eV": 0.37, "highest_plasma_frequency_eV": 3.27, "resistivity_times_mean_free_path_along_best_axis_1e-16_ohm_m2": 17.1, "resistivity_times_mean_free_path_along_worst_axis_1e-16_ohm_m2": null}, "structure": {"cell": {"a": 8.329, "b": 6.236, "c": 5.189, "beta": 103.16}, "sites": [["Ni", "4e", 0.0025, 0.2059, 0.0001], ["N", "4e", 0.4977, 0.0723, 0.0591], ["Te", "4e", 0.168, 0.5022, 0.8724]], "relaxed_in": "r²SCAN+rVV10", "starting_structure": "a calculated one from the Alexandria database"}, "ground_state": {"method": "r²SCAN+rVV10", "program": "dft", "energy_above_hull_meV_per_atom": 102, "magnetic_order": "none"}, "notes_on_the_results": {"notes": ["The plasma frequency is 3.27 eV along b, 2.96 along c and 0.37 normal to the bc plane, with a root mean square of 2.56. On their own k-mesh, these sums have 0.45 states per eV and atom at the Fermi level.", "The resistivity times λ is 17.1 × 10⁻¹⁶ Ω m² along b, 20.5 along c and 1200 normal to the bc plane, with a harmonic mean of 27.7. A product of over 999 isn't given as a value, since it is only rough, and the k-mesh's noise can make it far too low.", "The remaining notes are on the crystal's structure and ground state.", "Started from a learned potential's guess instead, DFT relaxes the crystal into another form, with space group C2/m and 22.02 Å³ per atom, which is 24 meV per atom lower, and which the energy above the hull doesn't count."]}, "run_times": {"this_property": ["r²SCAN+rVV10 single point with band energies, 24 runs (12 atoms, 200 k-points): from 14 s (bands at 98 k-points) to 97 s (bands at 1,268 k-points) on 16 vCPUs, summing to 16 min.", "BoltzTraP2, band interpolation and Boltzmann transport, 4 runs (12 atoms, 7 bands): from 2 s (98 irreducible k-points) to 14 s (1,644 irreducible k-points) on 4 vCPUs (AMD EPYC), summing to 23 s.", "BoltzTraP2, band interpolation and Boltzmann transport, 2 runs (12 atoms, 7 bands): 47 s (4,472 irreducible k-points) and 7.3 min (12,680 irreducible k-points) on 32 vCPUs.", "Together these used 8.7 vCPU-hours."]}}